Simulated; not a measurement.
{"formula": "Rb2SiF6", "space_group": "Fm-3m", "property": "Bader charges", "method": {"name": "r²SCAN, with Bader's analysis of the density", "program": "our DFT code", "known_error": "In our tests on over 100 crystals, our DFT code's and VASP's mean charges of an element differed by 0.01 e in the median, and by about 0.3 e at most, in perchlorates, where our DFT code's match a calculation with all the electrons."}, "notes": ["A Bader charge is not an oxidation state: in a salt it's usually smaller, and in an alloy it also counts how the atoms share the space.", "Our own script averages the atoms' charges, and gives any maximum of the density on a bond between two like atoms of a non-metal or metalloid to those atoms.", "The remaining notes are on the crystal's structure and ground state.", "The gap of a halide in r²SCAN is typically 25 to 35% too narrow, by our tests."], "values": {"mean_charges_e": {"Rb": 0.93, "Si": 3.41, "F": -0.88}, "mean_basin_volumes_Å3": {"Rb": 25.0, "Si": 2.3, "F": 15.1}}, "structure": {"cell": {"a": 8.406}, "sites": [["Rb", "8c", 0.25, 0.25, 0.25], ["Si", "4a", 0, 0, 0], ["F", "24e", 0.202, 0, 0]], "relaxed_in": "r²SCAN", "starting_structure": "a calculated one from the Materials Project"}, "ground_state": {"method": "r²SCAN", "program": "our DFT code", "energy_above_hull_meV_per_atom": 0, "magnetic_order": "none"}, "notes_on_the_results": {"notes": ["The basins leave out 4% of the cell, where the density is under 0.001 electrons per bohr³."]}, "run_times": {"this_property": ["Our DFT code, r²SCAN single point with Bader charges (9 atoms, 7×7×7 k-mesh): 7 s on 4 vCPUs (AMD EPYC)."]}}